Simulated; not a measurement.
{"formula": "CsK2TcBr8", "space_group": "P2/m", "property": "relaxed structure and formation energy", "method": {"name": "r²SCAN+rVV10", "program": "dft"}, "notes": ["A learned potential took the relaxation's first steps, and DFT finished it. No distortion of lower symmetry was looked for, except any that an order of spins or orbitals brings, so the crystal may be unstable against one.", "The hull is built from a list of measured and predicted phases of these elements, in the same method. Most of those were relaxed by a learned potential and then loosely by DFT, which in a few left the potential's cell as it was.", "In our tests the cohesive energies of 22 transition metals missed by 0.4 eV per atom on average, and a compound carries its elements' errors in proportion.", "The density takes Tc's mass number as 98.", "A label such as Br1 counts that element's sites, in the structure's order.", "The formation energy is relative to bcc Cs, bcc K, hcp Tc and solid Br₂.", "Our list of phases has no other structure of this formula, so none was compared.", "Technetium has no stable isotope, so this crystal is radioactive.", "Its gap is called direct or indirect in the zone of the magnetic cell, which is twice as large as the crystal's primitive cell and folds its bands.", "Without a U, the gap in r²SCAN+rVV10 of a compound with moments on an open d shell can be several times too narrow.", "r²SCAN+rVV10 can choose the wrong magnetic order, or give one to a crystal that really has none."], "structure": {"cell": {"a": 5.999, "b": 7.109, "c": 9.4, "beta": 107.95}, "sites": [["Cs", "1a", 0, 0, 0], ["K", "2n", 0.3358, 0.5, 0.684], ["Tc", "1c", 0, 0, 0.5], ["Br", "2m", 0.3543, 0, 0.7313], ["Br", "2n", 0.2477, 0.5, 0.0039], ["Br", "4o", 0.1729, 0.2493, 0.3755]], "relaxed_in": "r²SCAN+rVV10", "before_relaxation": {"source": "a calculated one from the Alexandria database", "space_group": "P2/m", "cell": {"a": 6.159, "b": 7.335, "c": 9.8, "beta": 107.26}, "sites": [["Cs", "1a", 0, 0, 0], ["K", "2n", 0.3252, 0.5, 0.687], ["Tc", "1c", 0, 0, 0.5], ["Br", "2m", 0.3411, 0, 0.723], ["Br", "2n", 0.2493, 0.5, 0.0056], ["Br", "4o", 0.1748, 0.2449, 0.3828]]}}, "values": {"formation_energy_eV_per_atom": -1.283, "energy_above_hull_meV_per_atom": 44, "cohesive_energy_eV_per_atom": 3.04, "band_gap_eV": 0.21, "gap_is_direct": true, "least_direct_gap_eV": 0.21, "density_g_per_cm3": 4.13, "volume_Å3_per_atom": 31.78, "magnetic_order": "antiferromagnetic", "kind_of_order_is_decided_in_this_method": true, "net_moment_μB_per_formula_unit": 0.0, "dimensions_of_bonding": 3, "is_polar": false, "nearest_neighbours_Å": {"Tc–Br": 2.52, "Br–Br": 2.95, "K–Br": 3.21, "Cs–Br": 3.77}, "neighbours": {"Cs": "12 Br at 3.77 to 3.92 Å [distorted CsBr₁₂ icosahedron]", "K": "10 Br at 3.21 to 3.63 Å", "Tc": "6 Br (4 at 2.52 and 2 at 2.53 Å) [TcBr₆ octahedron]", "Br1": "1 Tc at 2.53 Å, 2 K at 3.58 Å and 2 Cs at 3.77 and 3.92 Å", "Br2": "2 Br at 2.95 and 3.05 Å, 2 K at 3.21 Å and 2 Cs at 3.85 Å", "Br3": "1 Tc at 2.52 Å, 3 K (1 at 3.29, 1 at 3.43 and 1 at 3.63 Å) and 1 Cs at 3.80 Å"}, "lowest_mixture_of_other_formulas": [{"formula": "Cs2TcBr6", "space_group": "Fm-3m", "share_of_atoms": 0.375, "formation_energy_eV_per_atom": -1.366, "structure_is_by_analogy": true}, {"formula": "K2TcBr6", "space_group": "P2_1/c", "share_of_atoms": 0.375, "formation_energy_eV_per_atom": -1.272, "structure_is_by_analogy": true}, {"formula": "KBr3", "space_group": "Pnma", "share_of_atoms": 0.167, "formation_energy_eV_per_atom": -1.036, "structure_is_by_analogy": true}, {"formula": "KBr", "space_group": "Fm-3m", "share_of_atoms": 0.083, "formation_energy_eV_per_atom": -1.979, "structure_is_from": "the Materials Project"}], "energy_above_that_mixture_meV_per_atom": 44}, "notes_on_the_results": {"on_the_method": {"known_error": "On compounds with a large volume per atom in our tests, it missed measured formation enthalpies by 0.06 eV per atom and volumes by 1.7% on average. Its competing phases and elements may have used any of our builds. Put on one zero, their energies agreed within 0.13 meV per atom in nine of ten, but about one magnetic run in fifty ended in another state."}}, "run_times": {"relaxation_and_ground_state": ["The learned potential PET-MAD, first guess at the structure, which DFT may not use (12 atoms): 10 s on 4 vCPUs (AMD EPYC).", "r²SCAN+rVV10 single point, 2 runs (12 atoms): 19 s (24 k-points, spin-polarised) and 20 s (72 k-points, light settings) on 4 vCPUs (Intel Xeon).", "r²SCAN+rVV10 single point, 14 runs (spin-polarised): from 9 s (12 atoms, 72 k-points, light settings) to 38 s (24 atoms, 60 k-points) on 16 vCPUs, summing to 4.3 min.", "r²SCAN+rVV10 relaxation (12 atoms, 112 k-points, spin-polarised, 6 steps): 39 s on 16 vCPUs (Intel Xeon).", "r²SCAN+rVV10 single point (24 atoms, 60 k-points, spin-polarised): 4.2 min on 16 vCPUs (Intel Xeon).", "r²SCAN+rVV10 single point with band energies, 4 runs (24 atoms, 60 k-points, spin-polarised): from 43 s (bands at 15 k-points) to 92 s (bands at 46 k-points) on 16 vCPUs (Intel Xeon), summing to 4.1 min.", "Together these used 3.6 vCPU-hours."]}}